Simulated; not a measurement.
{"formula": "NaMnBrF2", "space_group": "P2_1/m", "property": "relaxed structure and formation energy", "method": {"name": "r²SCAN+U (U = 1.7 eV on Mn)", "program": "dft", "known_error": "On oxides and halides with a U in our tests, it missed measured formation enthalpies by 0.03 eV per atom and volumes by 1% on average. Its competing phases and elements may have used any of our builds. Put on one zero, their energies agreed within 0.13 meV per atom in nine of ten, but about one magnetic run in fifty ended in another state."}, "notes": ["A learned potential took the relaxation's first steps, and DFT finished it. No distortion of lower symmetry was looked for, except any that an order of spins or orbitals brings, so the crystal may be unstable against one.", "The hull is built from a list of measured and predicted phases of these elements, in the same method. Most of those were relaxed by a learned potential and then loosely by DFT, which in a few left the potential's cell as it was.", "The energies of the metals with a U, and of O₂, F₂ and Cl₂, each have a shift that is fitted to measured formation enthalpies.", "In our tests on fluorides of Cr and Co, the method favoured the metal's higher valence by about 0.2 eV per metal atom, which bears on the energy above the hull.", "A label such as F1 counts that element's sites, in the structure's order.", "The formation energy is relative to bcc Na, Mn's fitted energy, solid Br₂ and F₂'s fitted energy.", "Our list of phases has no other structure of this formula, so none was compared.", "Its gap is called direct or indirect in the zone of the magnetic cell, which is twice as large as the crystal's primitive cell and folds its bands.", "In our tests on five chlorides and bromides, the gap in r²SCAN with a U was up to 1.5 eV too narrow. We have tested no fluoride, whose gap may be several eV too narrow.", "r²SCAN+U can choose the wrong magnetic order, or give one to a crystal that really has none."], "structure": {"cell": {"a": 6.163, "b": 3.986, "c": 7.491, "beta": 103.89}, "sites": [["Na", "2e", 0.1801, 0.25, 0.4176], ["Mn", "2e", 0.1673, 0.25, 0.9036], ["Br", "2e", 0.5324, 0.25, 0.7868], ["F", "2e", 0.9772, 0.25, 0.1077], ["F", "2e", 0.9887, 0.25, 0.6385]], "relaxed_in": "r²SCAN+U (U = 1.7 eV on Mn)", "before_relaxation": {"source": "a calculated one from the Alexandria database", "space_group": "P2_1/m", "cell": {"a": 6.219, "b": 4.089, "c": 7.684, "beta": 101.24}, "sites": [["Na", "2e", 0.1863, 0.25, 0.4174], ["Mn", "2e", 0.1525, 0.25, 0.8886], ["Br", "2e", 0.52, 0.25, 0.781], ["F", "2e", 0.9751, 0.25, 0.1057], ["F", "2e", 0.9765, 0.25, 0.6339]]}}, "values": {"formation_energy_eV_per_atom": -2.44, "energy_above_hull_meV_per_atom": 55, "band_gap_eV": 4.14, "gap_is_direct": false, "least_direct_gap_eV": 4.22, "density_g_per_cm3": 3.64, "volume_Å3_per_atom": 17.87, "magnetic_order": "antiferromagnetic", "kind_of_order_is_decided_in_this_method": true, "net_moment_μB_per_formula_unit": 0.0, "dimensions_of_bonding": 3, "is_polar": false, "nearest_neighbours_Å": {"Mn–F": 2.03, "Na–F": 2.24, "Mn–Br": 2.6}, "neighbours": {"Na": "4 F (2 at 2.24, 1 at 2.25 and 1 at 2.36 Å) and 3 Br (1 at 3.08 and 2 at 3.28 Å)", "Mn": "4 F (1 at 2.03, 1 at 2.14 and 2 at 2.18 Å) and 3 Br (1 at 2.60 and 2 at 3.27 Å) [1 more Br at 3.80 Å]", "Br": "3 Mn (1 at 2.60 and 2 at 3.27 Å) and 3 Na (1 at 3.08 and 2 at 3.28 Å)", "F1": "3 Mn (1 at 2.14 and 2 at 2.18 Å) and 1 Na at 2.36 Å", "F2": "1 Mn at 2.03 Å and 3 Na (2 at 2.24 and 1 at 2.25 Å)"}, "shortest_distances_of_other_pairs_Å": {"Na–Na": 3.43, "Mn–Mn": 3.43, "Na–Mn": 3.45}, "lowest_mixture_of_other_formulas": [{"formula": "MnF2", "space_group": "P4_2/mnm", "share_of_atoms": 0.6, "formation_energy_eV_per_atom": -2.953, "structure_is_from": "the Materials Project"}, {"formula": "NaBr", "space_group": "Fm-3m", "share_of_atoms": 0.4, "formation_energy_eV_per_atom": -1.807, "structure_is_from": "the Materials Project"}], "energy_above_that_mixture_meV_per_atom": 55}, "notes_on_the_results": {"notes": ["Through its 3 Br and 4 F, Na shares a face with 1 Mn, edges with 6 Na and 3 Mn, and corners with 6 Mn. Through its 3 Br and 4 F, Mn shares a face with 1 Na, edges with 3 Na and 6 Mn, and corners with 6 Na.", "Occupations of the d shells' natural orbitals, out of 1 for each spin, with U = 1.7 eV on Mn: Mn, majority 1.00 × 4, 0.99 and minority 0.07, 0.06, 0.03 × 2, 0.02."]}, "run_times": {"relaxation_and_ground_state": ["The learned potential PET-OMat, first guess at the structure, which DFT may not use (10 atoms): 11 s on 4 vCPUs (AMD EPYC).", "r²SCAN+U single point, 13 runs (spin-polarised): from 12 s (10 atoms, 48 k-points, light settings) to 21 s (20 atoms, 24 k-points, light settings) on 4 vCPUs (Intel Xeon), summing to 3.6 min.", "r²SCAN+U single point, 6 runs (spin-polarised): from 8 s (20 atoms, 32 k-points, light settings) to 22 s (20 atoms, 120 k-points) on 16 vCPUs (Intel Xeon), summing to 67 s.", "r²SCAN+U relaxation (10 atoms, 48 k-points, spin-polarised, 7 steps): 6 s on 16 vCPUs (AMD EPYC).", "r²SCAN+U single point with band energies, 2 runs (20 atoms, 120 k-points, spin-polarised): 10 s (bands at 22 k-points) and 44 s (bands at 122 k-points) on 16 vCPUs.", "Together these used 49 vCPU-minutes."]}}